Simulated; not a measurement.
{"formula": "Rb3Bi3NpS8", "space_group": "R-3m", "property": "magnetic ordering temperature, exchange couplings and magnons", "method": {"name": "r²SCAN linear response, with a classical Monte Carlo", "program": "The DFT code and UppASD 6.0.2", "known_error": "Our tests had too few crystals with such spins to give its error."}, "notes": ["These values belong to the calculated collinear order, which may well not be the real one, and another order would have others.", "The spins are turned slightly, with all the electrons free to relax, and the energy is mapped on E = −Σ J e·e over pairs of unit vectors, so a positive J favours parallel spins.", "The response is on a k-mesh of 24 points, with 312 empty bands and a smearing of 0.05 eV.", "The Curie–Weiss temperature is much rougher than an ordering temperature, and can have the wrong sign where couplings compete.", "With the same couplings, quantum spins S would have mean-field and Curie–Weiss temperatures (S + 1)/S times as large as these classical ones.", "The remaining notes are on the crystal's structure and ground state.", "A partly filled 5f shell has several states in r²SCAN, and a calculation can end in one that is up to 0.1 eV per atom above the lowest, with another gap and another ranking of the magnetic orders.", "The ground state's moments on neptunium are the spins alone, without the orbital moments that spin–orbit coupling brings. The real moments on neptunium, and their order, may be quite different, or they may vanish.", "r²SCAN puts the filled 5f levels of neptunium too high and the empty ones too low, so the real gap may be much wider than r²SCAN's.", "With spin–orbit coupling a gap in r²SCAN+rVV10 is usually too narrow, so it needn't be nearer the real one than the gap without.", "r²SCAN+rVV10 can choose the wrong magnetic order, or give one to a crystal that really has none."], "caution": "Some of these results are doubtful; see the notes after them.", "structure": {"cell": {"a": 8.164, "c": 23.319}, "sites": [["Rb", "9d", 0.5, 0, 0.5], ["Bi", "9e", 0.5, 0, 0], ["Np", "3a", 0, 0, 0], ["S", "6c", 0, 0, 0.2659], ["S", "18h", 0.1599, 0.8401, 0.0642]], "relaxed_in": "r²SCAN+rVV10", "starting_structure": "a calculated one from the Alexandria database"}, "values": {"neel_temperature_K": null}, "ground_state": {"method": "r²SCAN+rVV10", "program": "dft", "energy_above_hull_meV_per_atom": 0, "magnetic_order": "antiferromagnetic", "kind_of_order_is_decided_in_this_method": false}, "notes_on_the_results": {"notes": ["Because of the f moments of Np, none of the figures below is given as a value.", "In this calculation it is an insulator. Its spins are Np 3.00 μB, with what they induce around them. Spin–orbit coupling is left out, and the functional describes the f moments of Np badly, so what follows may be far from the truth.", "The chief couplings in meV, each with the first atom's number of such neighbours and how their spins lie: Np–Np −0.24 (6 at 8.16 Å, 67% opposed).", "All of one atom's couplings add up to: Np +0.47 meV. In such a sum each counts as positive where it favours this order. The model fades them out between 7 and 14 Å, and each sum is of the faded ones, though the chief couplings are given whole. Pairs that the crystal's symmetry relates have different couplings in this order, which no Heisenberg model on a rigid lattice would give. The couplings are therefore averaged, and then add up to: Np +0.45 meV. In the model, parallel spins lie 0.90 meV per spin above this order, with the structure held.", "Cooled in UppASD, the model ends in a spiral or canted state, 0.11 meV per spin below this order. That gain is 33.0% of the cooled state's energy. In that state the Np–Np pairs at 8.16 Å that are parallel in this order have a mean cosine of −0.50, and the Np–Np pairs at 8.16 Å that are opposed in this order have a mean cosine of −0.50. That is for the averaged couplings. With those that were calculated, a small turn lowers this order's energy markedly, so a canted state or another order may lie lower.", "In a classical Monte Carlo (UppASD) the cooled state orders at 0.80 K, against 2.6 K in mean field. That state isn't the collinear order that was calculated. Couplings from small turns may not hold so far from the calculated order, so they suggest only that turning some spins would lower it. In one direction its order has next to no stiffness, since its layers or chains are hardly coupled or since couplings cancel, and a lone layer or chain of such spins never quite orders. So the Monte Carlo's figure is only an estimate: the temperature at which the order spreads across the finite sample that was simulated, or across one of its layers. Whether and where the real crystal orders would depend on its anisotropy and on quantum fluctuations, which are left out. The Curie–Weiss temperature is −5.2 K for these classical spins.", "In our tests this response put near neighbours' couplings up to about 4 meV too far in favour of the order that it started from. With couplings as weak as these, that can decide whether the order is stable, and raise its temperature and its magnons' energies and speeds.", "The remaining notes are on the crystal's structure and ground state.", "The magnetic order is undecided, since the orders that were compared may have ended in different structures or states.", "The ground state's band edges weren't searched for again with spin–orbit coupling, so its gap with that may be too wide."]}, "run_times": {"this_property": ["r²SCAN single point (30 atoms, 18 k-points, spin-polarised, light settings): 11 s on 16 vCPUs (AMD EPYC).", "r²SCAN single point with exchange couplings (30 atoms, 24 k-points, spin-polarised): 12 min on 32 vCPUs (Intel Xeon).", "UppASD, classical Heisenberg Monte Carlo temperature scan with the model's ground state (2 spins and 18 couplings per cell, supercells of some thousands of spins): 64 s on 16 vCPUs (AMD EPYC).", "Together these used 6.7 vCPU-hours."]}}